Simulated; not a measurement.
{"material": "amorphous SiO₂/largely crystalline HfO₂ with an oxide layer of 75% Ac and 25% Mg", "family": "dipole layers between amorphous silica and largely crystalline hafnia", "design": {"dopant": "Mg", "codopant": "Ac", "share": 75}, "added_cations_1e14_per_cm2": {"Ac": 5.44, "Mg": 1.81}, "method": "Learned potentials made this structure. NEP89 quenched the two films, and PET-MAD relaxed them, and then, with every mass set to 25 u, melted the middle of the stack at 5000 K, held it at 3200 K for 4.5 ps, cooled it to 1400 K in 9 ps and then to 100 K, and relaxed it. r²SCAN at 500 eV (PAW, Γ point, dipole correction) then relaxed it for up to 12 steps, towards 0.12 eV/Å. Atoms tagged 0 stayed where the potentials put them, and those tagged 2 moved as one body. The undoped stacks' and crystalline oxides' values were calculated beforehand in the DFT code, with the same PAW files. A threshold shift is the vacuum step of a blank, which is the same stack with a layer of HfO₂, less this stack's.", "check_against_measurements": "This method missed its check: for six elements, differences between mean shifts were 0.32 V off, where 0.25 was allowed and predicting no change gives 0.44. That supports a large change's direction, and not its size. The other quantities are unchecked. No measured shift was compared for Ac.", "limits": "There is no silicon channel, gate metal or fixed charge, and the layer was put at the interface by hand. The potentials have no explicit long-range electrostatics. PET-MAD's energies favour large dipoles more than r²SCAN's do, so it probably exaggerates differences between layers. The slab's free faces can set its gap. The melt's height is fixed by an assumed volume for each oxide, which the added thickness mostly repeats.", "note": "This is one small glass. Its step scatters from glass to glass by 0.6 to 1.2 V, depending on the layer, so only the mean of many is a prediction. A state's shares are as the DFT code divides it among the atoms, and another division would give other shares.", "zero_of_the_shifts": "The blank only adds HfO₂ to HfO₂, which should shift nothing, yet its vacuum step lies 0.26 ± 0.05 V from that of the stack with no layer, for an unknown cause. So the zero of these shifts is unsure by about that much, and those from the blank were mostly more negative than the measured ones.", "threshold_shift_of_all_cells_V": {"mean": -0.437, "standard_error": 0.076, "cells": 127, "mean_from_the_stack_with_no_layer": -0.168}, "r2SCAN": {"vacuum_step_hafnia_less_silica_eV": -0.659, "slab_gap_eV": 4.149, "highest_filled_state_shares": {"O": 0.94, "Si": 0.04, "Hf": 0.01, "Ac": 0.01, "Mg": 0.0}, "lowest_empty_state_shares": {"O": 0.65, "Si": 0.07, "Hf": 0.09, "Ac": 0.16, "Mg": 0.03}, "threshold_shift_V": -0.89, "largest_force_left_eV_per_angstrom": 0.255, "dopants": {"Ac": {"effective_coordination_number": 5.71, "oxygen_bond_angstrom": 2.518, "share_of_its_oxygens_on_Si": 0.48, "share_of_its_oxygens_on_Hf": 0.52}, "Mg": {"effective_coordination_number": 3.93, "oxygen_bond_angstrom": 1.999, "share_of_its_oxygens_on_Si": 0.14, "share_of_its_oxygens_on_Hf": 0.71}}, "Si_O_Si_bridges": 43, "oxygens_on_one_Si": 10, "O_O_bonds": 0}, "structure_from_the_learned_potentials": {"cell_angstrom": [10.5, 10.5, 30.0], "elements": "O O Si O O O O O O O Si O O O Si Si O O Si Si O O Si Si O O Si O Si Si O Si Si Si Si Si O Si Si O Si O Si O O O O O Si O O O O O O Si O O O O O O O Si O O Si O O O O O Hf O O Hf O O O O O Hf Hf Hf O Hf O O O O Hf O O O Hf O O Hf Hf O O O O O O O Hf O O O Hf Hf Hf O O O O O O O O Hf O O O Hf Hf Hf O Hf O Hf O O Hf O O O O Hf Hf Hf O O Ac O O Ac Ac O O O O O Ac Mg O O Ac O Mg Ac O", "tags": "0101110100101101000010010111110001110000000001010000111101111101111110002112122122111122222122111122112112122111211221212211211212222112112212211111111111111111111", "positions_angstrom": [[8.918, 8.432, 8.672], [3.232, 0.709, 12.333], [9.775, 1.052, 7.438], [7.723, 9.902, 10.476], [10.21, 7.9, 13.347], [5.588, 0.7, 11.387], [4.837, 8.443, 8.27], [1.81, 6.461, 14.259], [6.283, 1.078, 8.886], [0.777, 1.049, 6.851], [7.759, 6.172, 12.299], [5.702, 6.305, 5.842], [0.642, 0.712, 11.598], [5.047, 6.415, 10.212], [7.134, 6.383, 6.714], [1.708, 0.164, 12.671], [3.78, 4.45, 5.587], [2.109, 9.531, 5.726], [1.842, 8.138, 6.567], [5.511, 2.351, 8.24], [1.401, 0.662, 14.18], [2.535, 3.349, 7.54], [4.111, 5.93, 6.237], [8.585, 3.442, 10.697], [6.579, 3.515, 8.017], [1.82, 9.047, 12.457], [0.346, 1.606, 10.286], [4.716, 9.001, 12.486], [1.159, 0.032, 15.723], [8.705, 8.579, 10.274], [4.159, 5.885, 7.861], [8.142, 3.76, 7.739], [2.794, 3.078, 9.109], [2.066, 5.37, 11.342], [0.539, 8.038, 12.027], [1.65, 4.887, 14.059], [8.94, 2.442, 7.139], [2.239, 0.499, 6.424], [9.228, 8.556, 7.081], [8.087, 7.658, 6.312], [5.133, 6.892, 8.704], [8.111, 5.044, 6.714], [3.501, 2.99, 6.276], [4.367, 2.756, 9.309], [4.866, 2.257, 6.766], [10.087, 2.885, 10.963], [2.849, 6.98, 5.918], [5.134, 3.962, 11.757], [3.508, 9.333, 8.599], [3.264, 0.193, 7.705], [6.653, 6.576, 8.256], [2.259, 8.384, 8.136], [8.113, 7.278, 11.128], [10.182, 8.814, 10.873], [3.38, 7.614, 18.691], [4.31, 10.189, 11.552], [0.204, 7.961, 6.624], [1.17, 6.722, 11.225], [7.647, 2.121, 10.902], [8.145, 4.595, 11.755], [6.114, 6.253, 12.52], [3.468, 5.913, 12.062], [8.663, 4.085, 9.25], [6.87, 0.778, 10.38], [3.616, 9.781, 10.14], [0.492, 4.31, 15.034], [4.992, 5.526, 11.561], [1.793, 1.951, 9.663], [3.027, 4.144, 14.518], [9.102, 10.183, 6.829], [2.8, 1.732, 5.493], [9.939, 0.973, 9.058], [10.334, 7.992, 24.08], [5.043, 8.434, 16.013], [3.36, 5.035, 18.856], [6.833, 2.744, 24.082], [10.227, 5.142, 18.86], [1.586, 4.037, 24.454], [3.333, 1.269, 22.693], [6.61, 10.429, 18.792], [10.332, 9.243, 22.496], [3.334, 2.743, 24.08], [5.03, 1.171, 19.268], [10.227, 8.998, 20.336], [10.482, 10.28, 18.798], [8.569, 6.452, 18.866], [8.584, 1.598, 24.507], [3.333, 6.52, 22.695], [6.835, 6.519, 22.694], [8.582, 9.287, 24.454], [8.584, 5.407, 22.982], [8.57, 10.294, 20.814], [10.334, 6.521, 22.691], [1.582, 1.596, 24.505], [1.63, 0.887, 18.944], [6.419, 3.873, 14.75], [5.076, 7.855, 20.594], [10.172, 3.878, 20.393], [3.334, 7.993, 24.082], [5.083, 1.597, 24.506], [1.727, 0.007, 20.794], [1.592, 4.882, 20.76], [10.333, 1.27, 22.694], [6.34, 2.576, 18.536], [4.589, 2.819, 16.401], [5.084, 6.847, 24.506], [6.211, 3.887, 16.841], [6.833, 9.242, 22.498], [10.333, 3.994, 22.5], [5.145, 2.587, 20.748], [6.838, 9.064, 20.312], [6.876, 3.73, 20.364], [6.835, 7.992, 24.081], [6.666, 7.656, 18.663], [8.533, 5.135, 20.844], [5.079, 4.037, 24.455], [8.58, 4.039, 24.456], [5.085, 5.145, 20.774], [6.834, 1.27, 22.695], [5.035, 10.397, 20.854], [8.586, 6.846, 24.507], [5.083, 0.156, 22.982], [8.52, 7.831, 20.393], [3.203, 2.319, 19.107], [3.333, 3.993, 22.496], [3.481, 3.834, 20.452], [5.068, 6.374, 19.062], [1.582, 0.157, 22.979], [8.378, 6.712, 16.853], [5.083, 5.407, 22.982], [5.083, 9.287, 24.455], [8.582, 0.158, 22.981], [6.833, 3.992, 22.498], [1.58, 7.896, 20.534], [3.353, 8.932, 20.405], [1.582, 9.287, 24.452], [0.535, 2.53, 19.14], [10.139, 10.085, 15.924], [3.334, 9.241, 22.497], [10.334, 2.743, 24.082], [1.498, 6.414, 18.995], [1.583, 5.407, 22.982], [1.582, 6.847, 24.507], [6.908, 5.045, 18.825], [4.7, 2.724, 13.707], [5.349, 5.754, 17.002], [10.349, 7.643, 18.674], [3.894, 7.658, 14.163], [10.408, 7.508, 15.693], [1.61, 6.139, 17.062], [8.168, 3.129, 16.584], [8.396, 6.062, 13.762], [2.156, 9.209, 15.847], [3.479, 10.249, 18.694], [8.755, 3.783, 14.383], [3.591, 8.922, 17.19], [2.404, 4.449, 10.034], [1.637, 1.173, 16.813], [8.623, 1.281, 18.164], [8.546, 2.64, 20.18], [6.523, 7.372, 16.681], [2.371, 3.726, 16.904], [1.364, 4.45, 12.499]]}, "structure_after_r2SCAN": {"cell_angstrom": [10.5, 10.5, 30.0], "elements": "O O Si O O O O O O O Si O O O Si Si O O Si Si O O Si Si O O Si O Si Si O Si Si Si Si Si O Si Si O Si O Si O O O O O Si O O O O O O Si O O O O O O O Si O O Si O O O O O Hf O O Hf O O O O O Hf Hf Hf O Hf O O O O Hf O O O Hf O O Hf Hf O O O O O O O Hf O O O Hf Hf Hf O O O O O O O O Hf O O O Hf Hf Hf O Hf O Hf O O Hf O O O O Hf Hf Hf O O Ac O O Ac Ac O O O O O Ac Mg O O Ac O Mg Ac O", "tags": "0101110100101101000010010111110001110000000001010000111101111101111110002112122122111122222122111122112112122111211221212211211212222112112212211111111111111111111", "positions_angstrom": [[8.918, 8.432, 8.672], [3.235, 0.595, 12.321], [9.775, 1.052, 7.438], [7.747, 9.897, 10.472], [10.329, 7.772, 13.281], [5.595, 0.66, 11.359], [4.837, 8.443, 8.27], [1.756, 6.045, 14.17], [6.283, 1.078, 8.886], [0.777, 1.049, 6.851], [7.76, 6.163, 12.322], [5.702, 6.305, 5.842], [0.648, 0.657, 11.59], [5.04, 6.476, 10.212], [7.134, 6.383, 6.714], [1.722, -0.01, 12.59], [3.78, 4.45, 5.587], [2.109, 9.531, 5.726], [1.842, 8.138, 6.567], [5.511, 2.351, 8.24], [1.398, 0.228, 14.15], [2.535, 3.349, 7.54], [4.111, 5.93, 6.237], [8.595, 3.446, 10.718], [6.579, 3.515, 8.017], [1.883, 8.905, 12.234], [0.355, 1.58, 10.296], [4.791, 8.932, 12.446], [1.15, -0.52, 15.616], [8.695, 8.547, 10.279], [4.159, 5.885, 7.861], [8.142, 3.76, 7.739], [2.794, 3.078, 9.109], [2.087, 5.266, 11.278], [0.572, 7.907, 11.924], [1.786, 4.461, 13.916], [8.94, 2.442, 7.139], [2.239, 0.499, 6.424], [9.228, 8.556, 7.081], [8.087, 7.658, 6.312], [5.133, 6.892, 8.704], [8.111, 5.044, 6.714], [3.501, 2.99, 6.276], [4.367, 2.756, 9.309], [4.866, 2.257, 6.766], [10.082, 2.851, 10.945], [2.849, 6.98, 5.918], [5.268, 3.919, 11.51], [3.508, 9.333, 8.599], [3.264, 0.193, 7.705], [6.653, 6.576, 8.256], [2.259, 8.384, 8.136], [8.081, 7.257, 11.111], [10.195, 8.734, 10.825], [3.344, 6.778, 18.553], [4.338, 10.11, 11.536], [0.204, 7.961, 6.624], [1.17, 6.587, 11.126], [7.646, 2.117, 10.893], [8.227, 4.604, 11.795], [6.105, 6.18, 12.493], [3.499, 5.78, 11.986], [8.663, 4.085, 9.25], [6.891, 0.77, 10.367], [3.616, 9.77, 10.125], [0.744, 3.628, 14.836], [5.039, 5.467, 11.474], [1.801, 1.949, 9.677], [3.229, 3.812, 14.277], [9.102, 10.183, 6.829], [2.8, 1.732, 5.493], [9.939, 0.973, 9.058], [10.289, 7.069, 23.917], [5.032, 7.643, 15.899], [3.254, 4.211, 18.73], [6.788, 1.821, 23.92], [10.2, 4.281, 18.705], [1.541, 3.114, 24.292], [3.288, 0.346, 22.53], [6.572, 9.549, 18.654], [10.287, 8.32, 22.334], [3.288, 1.819, 23.918], [4.995, 0.295, 19.147], [10.182, 8.142, 20.152], [10.488, 9.428, 18.635], [8.52, 5.555, 18.713], [8.539, 0.675, 24.344], [3.288, 5.596, 22.532], [6.79, 5.596, 22.532], [8.537, 8.364, 24.292], [8.539, 4.483, 22.819], [8.532, 9.404, 20.656], [10.289, 5.598, 22.528], [1.537, 0.673, 24.342], [1.614, 0.073, 18.82], [6.515, 3.599, 14.734], [5.054, 6.985, 20.425], [10.126, 3.013, 20.238], [3.289, 7.07, 23.919], [5.038, 0.673, 24.343], [1.705, -0.882, 20.652], [1.544, 4.012, 20.646], [10.288, 0.347, 22.531], [6.256, 1.698, 18.371], [4.696, 2.045, 16.015], [5.039, 5.923, 24.344], [6.22, 3.096, 16.737], [6.788, 8.319, 22.335], [10.288, 3.07, 22.337], [5.103, 1.699, 20.623], [6.808, 8.167, 20.138], [6.823, 2.831, 20.195], [6.79, 7.068, 23.919], [6.67, 6.764, 18.465], [8.469, 4.264, 20.682], [5.034, 3.114, 24.292], [8.535, 3.116, 24.294], [5.03, 4.254, 20.608], [6.789, 0.346, 22.532], [4.985, 9.502, 20.712], [8.541, 5.923, 24.344], [5.038, -0.767, 22.819], [8.479, 6.94, 20.244], [3.213, 1.478, 18.923], [3.288, 3.07, 22.334], [3.416, 2.969, 20.282], [5.01, 5.515, 18.904], [1.537, -0.766, 22.816], [8.344, 5.624, 16.628], [5.038, 4.484, 22.819], [5.038, 8.364, 24.292], [8.537, -0.765, 22.819], [6.788, 3.068, 22.336], [1.515, 7.032, 20.349], [3.304, 8.066, 20.241], [1.536, 8.364, 24.29], [0.532, 1.659, 19.124], [10.129, 9.531, 15.836], [3.288, 8.318, 22.334], [10.288, 1.82, 23.92], [1.424, 5.569, 18.815], [1.538, 4.484, 22.819], [1.537, 5.923, 24.344], [6.862, 4.16, 18.672], [4.972, 2.475, 13.435], [5.216, 4.9, 16.93], [10.239, 6.809, 18.479], [3.778, 7.454, 13.974], [10.395, 7.036, 15.583], [1.554, 5.444, 16.905], [8.138, 2.354, 16.49], [8.33, 6.193, 13.808], [2.148, 8.655, 15.718], [3.438, 9.403, 18.557], [8.827, 3.895, 14.726], [3.571, 8.09, 17.072], [2.423, 4.468, 9.91], [1.611, 0.554, 16.757], [8.579, 0.394, 17.922], [8.496, 1.791, 19.956], [6.445, 6.426, 16.444], [2.539, 3.023, 16.604], [1.46, 4.206, 12.325]]}, "run_times": ["melt and quench of 2 cells with the learned potential PET-MAD, 64 runs (163 atoms): 2,132 to 4,833 s each on 4 vCPUs (AMD EPYC, Intel Xeon).", "r²SCAN relaxation, 127 runs (163 atoms): 269 to 2,180 s each on 16 vCPUs (AMD EPYC, Intel Xeon).", "HSE06 single point, 4 runs (163 atoms): 701 to 1,604 s each on 16 vCPUs (AMD EPYC, Intel Xeon)."]}